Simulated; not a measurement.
{"series": "The ions of Zr(NH2)2(NMe2)ₙ, in the gas", "what_changes": "the number of NMe2 ligands, n", "about": "These values are gathered from the members' own records, and the series may have further members that aren't given here. A pair of members is compared in the methods that have both. The methods disagree on it if two put it in opposite orders, each by more than any stated margin, and it's otherwise too close to tell if one is within that margin. Signs are counted likewise. A percentage is null where the mean size is within the margin. Agreement between methods doesn't show that they're right.", "quantities": [{"quantity": "the vertical ionisation energy, in eV", "methods_and_checks": ["Single points in PySCF, in a triple-zeta basis with diffuse functions (quadruple zeta for CCSD(T)), on ωB97X-D3(BJ) structures, with a shared spin–orbit shift and, unless the value is vertical, zero-point energy. A member may never have been made. The check that follows covers only the members that are marked as within it. On 24 measured vertical ionisation energies of transition metals' compounds (d⁰ and d¹⁰ halides and oxides, metallocenes and two carbonyls), ωB97M-V is off by a mean of 0.22 eV (2.3%), which passes the limit of 5% that was set beforehand, as do its trends."], "members": [{"member": "Zr(NH2)2", "note": "The methods disagree on the spin of Zr(NH2)2: the triplet is lower in PBE0-D3(BJ) and r²SCAN-D4, by up to 0.05 eV. The relaxed Zr(NH2)2 is taken as the singlet in every method. The lowest state of Zr(NH2)2⁺ at the neutral's structure differs from the neutral's by more than one electron's orbital, so a spectrum's first strong band may be another's. Its own record has more doubts.", "ωB97M-V": 6.07, "PBE0-D3(BJ)": 6.08, "r²SCAN-D4": 6.1, "B2GP-PLYP-D3(BJ)": 6.09, "CCSD(T)": 6.26}, {"member": "Zr(NH2)2(NMe2)", "ωB97M-V": 5.56, "PBE0-D3(BJ)": 5.57, "r²SCAN-D4": 5.56, "B2GP-PLYP-D3(BJ)": 5.52, "CCSD(T)": 5.61}, {"member": "Zr(NH2)2(NMe2)2", "ωB97M-V": 7.81, "PBE0-D3(BJ)": 7.45, "r²SCAN-D4": 7.17, "B2GP-PLYP-D3(BJ)": 7.79}], "agreement": {"margin": 0.05, "all methods": {"on_each_member's_sign": {"agree": 3, "disagree": 0}, "on_each_pair's_order": {"agree": 3, "disagree": 0}}, "PBE0-D3(BJ) against ωB97M-V": {"on_each_member's_sign": {"agree": 3, "disagree": 0}, "on_each_pair's_order": {"agree": 3, "disagree": 0}, "mean_difference": -0.113, "mean_absolute_difference_as_percent_of_the_mean_size": 2.0, "mean_absolute_difference_in_changes_between_members_as_percent_of_their_mean_size": 16.4}, "r²SCAN-D4 against ωB97M-V": {"on_each_member's_sign": {"agree": 3, "disagree": 0}, "on_each_pair's_order": {"agree": 3, "disagree": 0}, "mean_difference": -0.203, "mean_absolute_difference_as_percent_of_the_mean_size": 3.4, "mean_absolute_difference_in_changes_between_members_as_percent_of_their_mean_size": 29.8}, "B2GP-PLYP-D3(BJ) against ωB97M-V": {"on_each_member's_sign": {"agree": 3, "disagree": 0}, "on_each_pair's_order": {"agree": 3, "disagree": 0}, "mean_difference": -0.0133, "mean_absolute_difference_as_percent_of_the_mean_size": 0.4, "mean_absolute_difference_in_changes_between_members_as_percent_of_their_mean_size": 2.7}, "CCSD(T) against ωB97M-V": {"on_each_member's_sign": {"agree": 2, "disagree": 0}, "on_each_pair's_order": {"agree": 1, "disagree": 0}, "mean_difference": 0.12, "mean_absolute_difference_as_percent_of_the_mean_size": 2.1, "mean_absolute_difference_in_changes_between_members_as_percent_of_their_mean_size": 27.5}}}, {"quantity": "the adiabatic ionisation energy, in eV", "methods_and_checks": ["Single points in PySCF, in a triple-zeta basis with diffuse functions (quadruple zeta for CCSD(T)), on ωB97X-D3(BJ) structures, with a shared spin–orbit shift and, unless the value is vertical, zero-point energy. A member may never have been made. Each ion has the lowest form that any start reached. Other isomers weren't searched for, and may lie lower. The check that follows covers only the members that are marked as within it. On 23 measured adiabatic ionisation energies of transition metals' compounds (small oxides, carbonyls, Cp compounds and three monofluorides), ωB97M-V is off by a mean of 0.22 eV (2.9%), which passes the limit of 5% that was set beforehand, as do its trends."], "members": [{"member": "Zr(NH2)2", "note": "The methods disagree on the spin of Zr(NH2)2: the triplet is lower in PBE0-D3(BJ) and r²SCAN-D4, by up to 0.05 eV. The relaxed Zr(NH2)2 is taken as the singlet in every method. In ωB97M-V, Zr(NH2)2 is a mixture of spins (⟨S²⟩ is 0.58, against 0.00 for a pure singlet), and no energy is corrected for that.", "ωB97M-V": 5.98, "PBE0-D3(BJ)": 5.92, "r²SCAN-D4": 5.92, "B2GP-PLYP-D3(BJ)": 5.92, "CCSD(T)": 6.04}, {"member": "Zr(NH2)2(NMe2)", "ωB97M-V": 5.5, "PBE0-D3(BJ)": 5.5, "r²SCAN-D4": 5.53, "B2GP-PLYP-D3(BJ)": 5.48, "CCSD(T)": 5.57}, {"member": "Zr(NH2)2(NMe2)2", "ωB97M-V": 6.97, "PBE0-D3(BJ)": 6.74, "r²SCAN-D4": 6.63, "B2GP-PLYP-D3(BJ)": 6.93}], "agreement": {"margin": 0.05, "all methods": {"on_each_member's_sign": {"agree": 3, "disagree": 0}, "on_each_pair's_order": {"agree": 3, "disagree": 0}}, "PBE0-D3(BJ) against ωB97M-V": {"on_each_member's_sign": {"agree": 3, "disagree": 0}, "on_each_pair's_order": {"agree": 3, "disagree": 0}, "mean_difference": -0.0967, "mean_absolute_difference_as_percent_of_the_mean_size": 1.6, "mean_absolute_difference_in_changes_between_members_as_percent_of_their_mean_size": 15.6}, "r²SCAN-D4 against ωB97M-V": {"on_each_member's_sign": {"agree": 3, "disagree": 0}, "on_each_pair's_order": {"agree": 3, "disagree": 0}, "mean_difference": -0.123, "mean_absolute_difference_as_percent_of_the_mean_size": 2.3, "mean_absolute_difference_in_changes_between_members_as_percent_of_their_mean_size": 25.2}, "B2GP-PLYP-D3(BJ) against ωB97M-V": {"on_each_member's_sign": {"agree": 3, "disagree": 0}, "on_each_pair's_order": {"agree": 3, "disagree": 0}, "mean_difference": -0.04, "mean_absolute_difference_as_percent_of_the_mean_size": 0.7, "mean_absolute_difference_in_changes_between_members_as_percent_of_their_mean_size": 2.7}, "CCSD(T) against ωB97M-V": {"on_each_member's_sign": {"agree": 2, "disagree": 0}, "on_each_pair's_order": {"agree": 1, "disagree": 0}, "mean_difference": 0.065, "mean_absolute_difference_as_percent_of_the_mean_size": 1.1, "mean_absolute_difference_in_changes_between_members_as_percent_of_their_mean_size": 2.1}}}, {"quantity": "the adiabatic electron affinity, in eV", "methods_and_checks": ["Single points in PySCF, in a triple-zeta basis with diffuse functions (quadruple zeta for CCSD(T)), on ωB97X-D3(BJ) structures, with a shared spin–orbit shift and, unless the value is vertical, zero-point energy. A member may never have been made. Each ion has the lowest form that any start reached. Other isomers weren't searched for, and may lie lower. The check that follows covers only the members that are marked as within it. On 36 measured adiabatic electron affinities of transition metals' compounds (mostly oxides and carbonyls, with only two halides), ωB97M-V is off by a mean of 0.20 eV (9.8%), which passes the limit of 12% that was set beforehand, as do its trends."], "members": [{"member": "Zr(NH2)2", "note": "The methods disagree on the spin of Zr(NH2)2: the triplet is lower in PBE0-D3(BJ) and r²SCAN-D4, by up to 0.05 eV. The relaxed Zr(NH2)2 is taken as the singlet in every method. In ωB97M-V, Zr(NH2)2 is a mixture of spins (⟨S²⟩ is 0.58, against 0.00 for a pure singlet), and no energy is corrected for that. Its own record has more doubts.", "ωB97M-V": 0.49, "PBE0-D3(BJ)": 0.45, "r²SCAN-D4": 0.4, "B2GP-PLYP-D3(BJ)": 0.51, "CCSD(T)": 0.62}, {"member": "Zr(NH2)2(NMe2)", "ωB97M-V": 0.1, "PBE0-D3(BJ)": 0.03, "r²SCAN-D4": 0.01, "B2GP-PLYP-D3(BJ)": 0.2, "CCSD(T)": 0.31}, {"member": "Zr(NH2)2(NMe2)2", "note": "In ωB97M-V the anion lies above the neutral and a free electron, so it's at best metastable. Zr(NH2)2(NMe2)2⁻ holds its electron so weakly that more diffuse functions might bind it markedly more.", "ωB97M-V": -0.51, "PBE0-D3(BJ)": -0.45, "r²SCAN-D4": -0.39, "B2GP-PLYP-D3(BJ)": -0.58}], "agreement": {"margin": 0.05, "all methods": {"on_each_member's_sign": {"agree": 2, "disagree": 0, "too_close_to_tell": 1}, "on_each_pair's_order": {"agree": 3, "disagree": 0}}, "PBE0-D3(BJ) against ωB97M-V": {"on_each_member's_sign": {"agree": 2, "disagree": 0, "too_close_to_tell": 1}, "on_each_pair's_order": {"agree": 3, "disagree": 0}, "mean_difference": -0.0167, "mean_absolute_difference_as_percent_of_the_mean_size": 15.5, "mean_absolute_difference_in_changes_between_members_as_percent_of_their_mean_size": 13.0}, "r²SCAN-D4 against ωB97M-V": {"on_each_member's_sign": {"agree": 2, "disagree": 0, "too_close_to_tell": 1}, "on_each_pair's_order": {"agree": 3, "disagree": 0}, "mean_difference": -0.02, "mean_absolute_difference_as_percent_of_the_mean_size": 27.3, "mean_absolute_difference_in_changes_between_members_as_percent_of_their_mean_size": 21.0}, "B2GP-PLYP-D3(BJ) against ωB97M-V": {"on_each_member's_sign": {"agree": 3, "disagree": 0}, "on_each_pair's_order": {"agree": 3, "disagree": 0}, "mean_difference": 0.0167, "mean_absolute_difference_as_percent_of_the_mean_size": 17.3, "mean_absolute_difference_in_changes_between_members_as_percent_of_their_mean_size": 17.0}, "CCSD(T) against ωB97M-V": {"on_each_member's_sign": {"agree": 2, "disagree": 0}, "on_each_pair's_order": {"agree": 1, "disagree": 0}, "mean_difference": 0.17, "mean_absolute_difference_as_percent_of_the_mean_size": 57.6, "mean_absolute_difference_in_changes_between_members_as_percent_of_their_mean_size": 20.5}}}, {"quantity": "the peak of the total cross section for ionisation by electrons, in Å²", "methods_and_checks": ["The binary-encounter-Bethe (BEB) model, on PySCF's Hartree–Fock orbitals with its threshold moved to DFT's ionisation energy, or on G₀W₀'s levels from ωB97X-D3(BJ). Both have core potentials beyond Ne. On 1 measured peak cross section of a transition metal's compound, BEB on Hartree–Fock's levels is off by 0.30 Å² (2.0%), but that is too few to judge."], "members": [{"member": "Zr(NH2)2", "note": "The methods disagree on the spin of Zr(NH2)2: the triplet is lower in PBE0-D3(BJ) and r²SCAN-D4, by up to 0.05 eV. The relaxed Zr(NH2)2 is taken as the singlet in every method. In ωB97M-V, Zr(NH2)2 is a mixture of spins (⟨S²⟩ is 0.58, against 0.00 for a pure singlet), and no energy is corrected for that.", "BEB on Hartree–Fock's levels": 11.2, "BEB on G₀W₀'s levels": 12.6}, {"member": "Zr(NH2)2(NMe2)", "BEB on Hartree–Fock's levels": 18.2, "BEB on G₀W₀'s levels": 20.8}, {"member": "Zr(NH2)2(NMe2)2", "BEB on Hartree–Fock's levels": 25.1, "BEB on G₀W₀'s levels": 29.1}], "agreement": {"BEB on G₀W₀'s levels against BEB on Hartree–Fock's levels": {"on_each_member's_sign": {"agree": 3, "disagree": 0}, "on_each_pair's_order": {"agree": 3, "disagree": 0}, "mean_difference": 2.67, "mean_absolute_difference_as_percent_of_the_mean_size": 14.7, "mean_absolute_difference_in_changes_between_members_as_percent_of_their_mean_size": 18.7}}}, {"quantity": "the mean static electronic polarisability, in Å³", "methods_and_checks": ["ωB97M-V without its VV10 term, in PySCF, with all electrons in x2c-TZVPPall and diffuse functions. The polarisability is the electronic part alone, from the dipole in small static fields. The check that follows covers only the members that are marked as within it. On 16 measured polarisabilities (of hydrides, halides, three metallocenes and OsO4), ωB97M-V is off by a mean of 0.31 Å³ (3.6%), which passes the limit of 6% that was set beforehand, as do its trends."], "members": [{"member": "Zr(NH2)2", "note": "The methods disagree on the spin of Zr(NH2)2: the triplet is lower in PBE0-D3(BJ) and r²SCAN-D4, by up to 0.05 eV. The relaxed Zr(NH2)2 is taken as the singlet in every method. In ωB97M-V, Zr(NH2)2 is a mixture of spins (⟨S²⟩ is 0.58, against 0.00 for a pure singlet), and no energy is corrected for that.", "ωB97M-V": 15.6}, {"member": "Zr(NH2)2(NMe2)", "ωB97M-V": 16.7}, {"member": "Zr(NH2)2(NMe2)2", "ωB97M-V": 20.1}]}]}